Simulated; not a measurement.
{"formula": "Y3MgIn2", "space_group": "Cmmm", "property": "orbital make-up of the electronic states", "method": {"name": "r²SCAN, with Löwdin's projections of the states", "program": "our DFT code", "known_error": "In our tests on 61 crystals, our DFT code and VASP agreed within 0.05 eV on a centre and 1 point on a share nine times in ten, but another choice of orbitals often changes a share by 10 to 60% of itself, and typically moves a centre by 0.1 eV, or by 0.3 for an early metal's d and 0.7 for a metal's p."}, "notes": ["Our DFT code projects the states on free atoms' orbitals, made orthogonal by Löwdin's method, and our own script averages over energy, so counts and shares are approximate.", "A shell's centre is the mean energy of the middle 80% of its filled states, over all its element's atoms, and its marks are the means around their 10% and 90% points. Its count includes its share of the bonds, so a formally empty shell has one too.", "Energies are from the Fermi level, and states are counted down to −17 eV. A shell may have gaps between its marks, so its centre is a mean and needn't be a level. Weight in a distant band can pull a mark far out, and the centre too.", "Densities of states are of both spins, and are converged to about 5%, except beside narrow peaks and in dips. Those at the Fermi level are averaged over about 0.1 eV, so beside a steep edge they take in its tail.", "The rest of the states lies in shells that aren't named, such as most elements' outer s, or in no orbital, as between the atoms. Most metals' empty p shells aren't projected on, so their neighbours' counts and shares take in part of that weight.", "The d shell of Y is wide enough to take in part of the neighbours' states, so its weight in the filled states and at the Fermi level can be too high.", "These states are calculated without spin–orbit coupling, which would split In 5p."], "values": {"filled_shells": {"Y 4d": {"electrons_per_atom": 2.2, "centre_eV": -1.62, "lower_mark_eV": -4.7, "upper_mark_eV": -0.2}, "In 5s": {"electrons_per_atom": 1.2, "centre_eV": -5.83, "lower_mark_eV": -7.0, "upper_mark_eV": -3.6}, "In 5p": {"electrons_per_atom": 2.5, "centre_eV": -1.97, "lower_mark_eV": -4.4, "upper_mark_eV": -0.6}}, "states_at_the_fermi_level_per_eV_per_atom": 0.6, "mean_states_per_eV_per_atom_in_ranges_from_the_fermi_level": {"−1.5 to 0 eV": 0.66, "−0.3 to 0 eV": 0.64, "0 to 0.3 eV": 0.5, "0 to 1.5 eV": 0.88}, "shares_at_the_fermi_level_percent": {"Y 4d": 79, "In 5p": 12, "In 5s": 1, "the rest": 9}, "states_at_the_fermi_level_per_eV_per_atom_of_its_element": {"Y 4d": 0.94, "In 5s": 0.018, "In 5p": 0.21}}, "structure": {"cell": {"a": 5.272, "b": 15.928, "c": 3.81}, "sites": [["Y", "2a", 0, 0, 0], ["Y", "4i", 0, 0.3297, 0], ["Mg", "2c", 0.5, 0, 0.5], ["In", "4j", 0, 0.159, 0.5]], "relaxed_in": "r²SCAN", "starting_structure": "a calculated one from the Alexandria database"}, "ground_state": {"method": "r²SCAN", "program": "our DFT code", "energy_above_hull_meV_per_atom": 26, "magnetic_order": "none"}, "notes_on_the_results": {"notes": ["Within 1.5 eV of the Fermi level the density of states, per eV and atom and averaged over about 0.1 eV, is highest (1.27) at +1.05 eV. Within 1.5 eV of the Fermi level it is lowest (0.44) at +0.45 eV."]}, "run_times": {"this_property": ["Our DFT code, r²SCAN single point with density of states (6 atoms, 441 k-points, 2,873-point k-mesh for the density of states): 18 s on 16 vCPUs (AMD EPYC)."]}}